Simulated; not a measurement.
{"subject": "A step of wet etching: the In–N bond of [In(OH)₃–NH₂]⁻, attacked in water by HF, with 3 further water molecules", "context": "The cluster is a free molecule that stands for one site of InN in an alkali, with no lattice to hold it. A metal starts with at most four neighbours here, fewer than it has in many solids, and so may react far more easily than its film. Its levels include its uptake of water, which is taken to be fast, so they aren't like for like with a nonmetal's. It can take up only the case's own few waters, which it shares with any second metal, so it may still have too few. The etchant is met in dilute HF. Clusters and etchants are crossed systematically, so this needn't be a workable etch, and one step's rate isn't a film's etch rate.", "cluster_smiles": "[OH][In-:1]([OH])([OH])[NH2:2]", "etchant_smiles": "[FH:3]", "numbered_atoms": "1 is the centre, 2 leaves it, and 3 or an atom like it attacks. Protons on N, O, S and halogens are free to move, so the names are of the starting forms.", "total_charge": -1, "method": {"search": "A learned potential (OrbMol-v2), with a correction for the solvent that we fitted to DFT, searched at random for the complexes, intermediates and saddles, with protons passing directly or by way of the other molecules. It kept only paths on which the named etchant breaks the named bond, though a water may bind the centre too, and which leave the cluster's other bonds whole. So an attack by another of the molecules, on another bond or on a capping group may be faster. Most of that search ran on a quicker network that we taught to copy the potential, which then refined the lowest. A second search tried more of the waters on each metal, and other ways of sharing them and their protons, at the minima and saddles of the likelier paths, and a third did so again at those that then seemed to decide the barrier. DFT converged those that seemed clearly lower, and ωB97M-V chose among them. B3LYP-D4 binds each of a metal's ligands about 10 kJ/mol more weakly than ωB97M-V. That, and its liking for H₃O⁺, were then allowed for in choosing those forms, the paths and the side wells. All structures are closed shells, so no path by way of radicals, or of the solid's own electrons and holes, was searched.", "structures_and_vibrations": "B3LYP-D4 in PySCF, in a C-PCM continuum of water with SMD's radii (but at least 2 Å for metals), then converged the lowest candidates, followed each saddle downhill to both its ends by relaxations in short steps, and gave the vibrations, by differences of its forces. Its basis is def2-SVP on H to F, and def2-TZVP on heavier atoms without the main groups' f functions, with diffuse functions on N, chalcogens and halogens. Every structure, vibration and energy here is from DFT or beyond. ", "energies": "Final energies are single points by PySCF, in the def2-TZVPD basis with density fitting, in SMD's continuum of water at 25 °C, with SMD18's radii for Br and I and at least 2 Å for each metal. Elements past Kr have def2's scalar-relativistic core potentials, and there is no other relativity, no spin–orbit coupling and no counterpoise correction. The second continuum is C-PCM, with 1.2 times the van der Waals radii (1.32 Å for H, and at least 2.4 Å for metals) and no surface tensions. The values in a vacuum are on the same structures. There most ions with two or more negative charges don't bind their last electrons, which only the basis holds in. CCSD(T) is a composite estimate of its basis limit in a vacuum, with ωB97M-V's solvation energy added: Hartree–Fock in quadruple zeta, MP2's correlation extrapolated from triple and quadruple zeta (both by PySCF), and Psi4's DLPNO-CCSD(T) less its local MP2 in triple zeta, with its normal cut-offs, but for a tight one on pairs and looser ones on triples. The bases are jun-cc-pV(n+d)Z for H, B to F and Al to Cl, cc-pwCVnZ for the d block, and aug-cc-pwCVnZ less its highest diffuse shell for the heavier p block, with core potentials from Cu on. The d block's outer cores and the heavier p block's d shells are correlated, and other cores are frozen. On 14 small reactions of ours, the local approximation was 0.014 eV (0.6% of their mean size) from canonical CCSD(T) on average, and at most 0.04 eV (3%), and bound every complex a little too weakly.", "charges_and_bond_orders": "Charges, Wiberg's bond orders (both in intrinsic atomic orbitals) and frontier levels are ωB97M-V's in SMD. Atoms are numbered by their lines in that point's own structure, and angles are in degrees.", "free_energies": "A free energy adds to each method's energy the zero-point and thermal terms of a rigid rotor and harmonic oscillator, with Grimme's free-rotor entropy for soft modes, at 1 mol/L. Each state is the lowest arrangement that was found for it, with no symmetry number or entropy of conformers, so values are for one bond. Changes of conformer and of hydrogen bonds, the moves of protons away from an intermediate's centre or within the reactants' and products' complexes, and a metal's uptake of water are all taken to be fast.", "barriers_and_rates": "The barrier is the largest rise in free energy along the path, from the separate reactants, their complex, or any intermediate that is reached before that rise's top. B3LYP-D4, with estimated thermal terms, judges which minima off the path are so reached. But where such a minimum seemed deep enough to raise the barrier, and its way in lay within about 30 kJ/mol of that top, ωB97M-V at 25 °C settles it for all methods. Every method's barrier is along the path that is lowest by ωB97M-V, which needn't be its own lowest. Rates are Eyring's, with no tunnelling or recrossing. The continuum is that of pure water at 25 °C at every temperature, which is a rough stand-in for a hot or concentrated bath, and its own entropy is counted in the energy. Bringing molecules together costs a gas's entropy here, so a barrier from the separate reactants probably grows too fast with temperature, by roughly 15 kJ/mol in 100 K, and these rates give no reliable activation energy."}, "known_errors": "These calculations missed their check against measurements, in every method. On 31 measured rates of molecules in water, ωB97M-V's barriers are 13 kJ/mol (17%) off on average, which is over a hundredfold in rate. It orders 49 of 53 clearly different pairs of molecules' rates rightly, but its differences are about as far off as the measured ones are large. Against 19 etch rates of Si, Ge and their compounds, each taken as one site's barrier, it's 27 kJ/mol (30%) off, and orders only 16 of 21 clear pairs rightly, so it doesn't predict selectivities. Its 22 activation energies are 30 kJ/mol (51%) too low on average. No molecule tested an oxidation, fluoride's attack on Si, or any bond of Si or Ge but Si–O, and nothing tested HfO₂, ZrO₂, a low-k film or any III–V compound but AlN. For metals, ωB97M-V's barriers are 15 kJ/mol (29%) too low on average for eight exchanges on dissolved Al and Ga. Against nine etch rates of metals' oxides they are 44 (54%) too low, and order only 8 of 14 clear pairs rightly. In our own tests, three new searches in place of the one, with an earlier and less thorough way of following them up, moved 102 barriers by 4 kJ/mol (6%) on average, 13 of them by over 10, and by at most 26. Converging and vibrating the structures again in a triple-zeta basis on every atom moved 21 smaller cases' barriers by 1.2 kJ/mol (1.4%) on average, and by at most 4. The forces leave out the grid's response. Adding it, on a finer grid, moved 34 structures' free energies by 0.3 kJ/mol on average (0.4% of a typical barrier), and by at most 3.", "separate_reactants": {"about": "The zero of every level is the cluster alone at 1 mol/L, and the etchant together with its waters at 1 mol/L, each in the continuum. Its metal has taken up no more water there, so the other levels include any that it then binds.", "cluster": {"centre": "In2", "centre's_charge": 1.53, "centre's_neighbours": [{"atoms": "In2–N1", "group": "NH₂, which leaves", "length_ang": 2.097, "bond_order": 0.7, "charge": -1.1, "hydrogen_bonds_accepted": 0}, {"atoms": "In2–O3", "group": "OH", "length_ang": 2.102, "bond_order": 0.52, "charge": -1.04, "hydrogen_bonds_accepted": 0, "angle_from_the_leaving_atom": 115}, {"atoms": "In2–O4", "group": "OH", "length_ang": 2.102, "bond_order": 0.51, "charge": -1.04, "hydrogen_bonds_accepted": 0, "angle_from_the_leaving_atom": 117}, {"atoms": "In2–O5", "group": "OH", "length_ang": 2.102, "bond_order": 0.52, "charge": -1.04, "hydrogen_bonds_accepted": 0, "angle_from_the_leaving_atom": 108}], "highest_filled_eV": -9.158, "lowest_empty_eV": 0.344}, "etchant_with_its_waters": {"molecules": "HF + 3 H₂O", "highest_filled_eV": -11.694}}, "mechanism": "binding first: the metal takes a new group, beside its waters or in place of one, and the bond breaks afterwards", "lowest_path_found": [{"point": "the reactants' complex", "molecules": "InH₈NO₄ + F⁻ + 2 H₂O", "free_energy_at_25_C_kJ_per_mol": {"ωB97M-V": -84.4, "PBE0-D3(BJ)": -82.8, "r²SCAN-D4": -93.1, "LC-ωPBE-D3(BJ)": -87.2, "CCSD(T)": -80.2, "ωB97M-V in C-PCM": -85.3}, "energy_without_thermal_terms_by_ωB97M-V_kJ_per_mol": -155.9, "centre": "In2", "centre's_charge": 1.58, "centre's_neighbours": [{"atoms": "In2–N5", "group": "NH₃, which leaves", "length_ang": 2.315, "bond_order": 0.33, "charge": -0.81, "hydrogen_bonds_accepted": 0}, {"atoms": "In2–O1", "group": "OH", "length_ang": 2.09, "bond_order": 0.51, "charge": -0.96, "hydrogen_bonds_accepted": 1, "angle_from_the_leaving_atom": 94}, {"atoms": "In2–O3", "group": "OH", "length_ang": 2.088, "bond_order": 0.52, "charge": -0.96, "hydrogen_bonds_accepted": 1, "angle_from_the_leaving_atom": 94}, {"atoms": "In2–O4", "group": "OH", "length_ang": 2.082, "bond_order": 0.55, "charge": -1.02, "hydrogen_bonds_accepted": 0, "angle_from_the_leaving_atom": 88}, {"atoms": "In2–O7", "group": "OH₂", "length_ang": 2.298, "bond_order": 0.28, "charge": -0.77, "hydrogen_bonds_accepted": 0, "angle_from_the_leaving_atom": 177}], "imaginary_modes_counted_as_real_per_cm": ["19i"]}, {"point": "saddle 1", "what": "Between the two ends of its descents, In2–F6 forms.", "unstable_mode_per_cm": "102i", "that_mode_mostly_changes": ["In2–F6"], "free_energy_at_25_C_kJ_per_mol": {"ωB97M-V": -67.2, "PBE0-D3(BJ)": -58.5, "r²SCAN-D4": -77.4, "LC-ωPBE-D3(BJ)": -64.5, "CCSD(T)": -58.4, "ωB97M-V in C-PCM": -66.2}, "energy_without_thermal_terms_by_ωB97M-V_kJ_per_mol": -144.1, "centre": "In2", "centre's_charge": 1.55, "centre's_neighbours": [{"atoms": "In2–N5", "group": "NH₃, which leaves", "length_ang": 2.259, "bond_order": 0.35, "charge": -0.8, "hydrogen_bonds_accepted": 0}, {"atoms": "In2–O1", "group": "OH", "length_ang": 2.1, "bond_order": 0.53, "charge": -1.03, "hydrogen_bonds_accepted": 0, "angle_from_the_leaving_atom": 92}, {"atoms": "In2–O3", "group": "OH", "length_ang": 2.12, "bond_order": 0.49, "charge": -0.98, "hydrogen_bonds_accepted": 1, "angle_from_the_leaving_atom": 89}, {"atoms": "In2–O4", "group": "OH₂", "length_ang": 2.357, "bond_order": 0.22, "charge": -0.76, "hydrogen_bonds_accepted": 0, "angle_from_the_leaving_atom": 81}, {"atoms": "In2–F6", "group": "F", "length_ang": 2.709, "bond_order": 0.12, "charge": -0.7, "hydrogen_bonds_accepted": 3, "angle_from_the_leaving_atom": 72}, {"atoms": "In2–O8", "group": "OH", "length_ang": 2.114, "bond_order": 0.5, "charge": -0.96, "hydrogen_bonds_accepted": 1, "angle_from_the_leaving_atom": 160}]}, {"point": "intermediate 1", "what": "an intermediate with the bond whole, and a new group other than water on the metal", "molecules": "InH₆NO₃F⁻ + 3 H₂O", "free_energy_at_25_C_kJ_per_mol": {"ωB97M-V": -100.3, "PBE0-D3(BJ)": -95.5, "r²SCAN-D4": -109.1, "LC-ωPBE-D3(BJ)": -100.8, "CCSD(T)": -93.8, "ωB97M-V in C-PCM": -104.1}, "energy_without_thermal_terms_by_ωB97M-V_kJ_per_mol": -173.0, "centre": "In2", "centre's_charge": 1.57, "centre's_neighbours": [{"atoms": "In2–N5", "group": "NH₃, which leaves", "length_ang": 2.31, "bond_order": 0.31, "charge": -0.81, "hydrogen_bonds_accepted": 0}, {"atoms": "In2–O1", "group": "OH", "length_ang": 2.107, "bond_order": 0.48, "charge": -0.96, "hydrogen_bonds_accepted": 1, "angle_from_the_leaving_atom": 86}, {"atoms": "In2–O3", "group": "OH", "length_ang": 2.084, "bond_order": 0.56, "charge": -1.02, "hydrogen_bonds_accepted": 0, "angle_from_the_leaving_atom": 90}, {"atoms": "In2–O4", "group": "OH", "length_ang": 2.106, "bond_order": 0.49, "charge": -0.97, "hydrogen_bonds_accepted": 1, "angle_from_the_leaving_atom": 87}, {"atoms": "In2–F6", "group": "F", "length_ang": 2.151, "bond_order": 0.35, "charge": -0.71, "hydrogen_bonds_accepted": 1, "angle_from_the_leaving_atom": 175}]}, {"point": "saddle 2", "what": "Between the two ends of its descents, In2–N5 breaks.", "unstable_mode_per_cm": "107i", "that_mode_mostly_changes": ["In2–N5"], "free_energy_at_25_C_kJ_per_mol": {"ωB97M-V": -60.6, "PBE0-D3(BJ)": -60.0, "r²SCAN-D4": -67.3, "LC-ωPBE-D3(BJ)": -61.0, "CCSD(T)": -57.7, "ωB97M-V in C-PCM": -67.1}, "energy_without_thermal_terms_by_ωB97M-V_kJ_per_mol": -124.5, "centre": "In2", "centre's_charge": 1.6, "centre's_neighbours": [{"atoms": "In2–N5", "group": "NH₃, which leaves", "length_ang": 3.19, "bond_order": 0.07, "charge": -0.84, "hydrogen_bonds_accepted": 1}, {"atoms": "In2–O1", "group": "OH", "length_ang": 2.074, "bond_order": 0.53, "charge": -0.95, "hydrogen_bonds_accepted": 1, "angle_from_the_leaving_atom": 78}, {"atoms": "In2–O3", "group": "OH", "length_ang": 2.06, "bond_order": 0.6, "charge": -1.0, "hydrogen_bonds_accepted": 0, "angle_from_the_leaving_atom": 89}, {"atoms": "In2–O4", "group": "OH", "length_ang": 2.066, "bond_order": 0.55, "charge": -0.97, "hydrogen_bonds_accepted": 1, "angle_from_the_leaving_atom": 63}, {"atoms": "In2–F6", "group": "F", "length_ang": 2.083, "bond_order": 0.4, "charge": -0.69, "hydrogen_bonds_accepted": 1, "angle_from_the_leaving_atom": 164}]}, {"point": "the products' complex", "molecules": "InH₅O₄F⁻ + NH₃ + 2 H₂O", "free_energy_at_25_C_kJ_per_mol": {"ωB97M-V": -73.2, "PBE0-D3(BJ)": -70.4, "r²SCAN-D4": -83.5, "LC-ωPBE-D3(BJ)": -73.9, "CCSD(T)": -66.5, "ωB97M-V in C-PCM": -81.9}, "energy_without_thermal_terms_by_ωB97M-V_kJ_per_mol": -141.3, "centre": "In2", "centre's_charge": 1.58, "centre's_neighbours": [{"atoms": "In2–N5", "group": "NH₃, which leaves", "length_ang": 3.976, "bond_order": 0, "charge": -0.81, "hydrogen_bonds_accepted": 1}, {"atoms": "In2–O1", "group": "OH", "length_ang": 2.097, "bond_order": 0.49, "charge": -0.96, "hydrogen_bonds_accepted": 1}, {"atoms": "In2–O4", "group": "OH", "length_ang": 2.097, "bond_order": 0.5, "charge": -0.97, "hydrogen_bonds_accepted": 1}, {"atoms": "In2–F6", "group": "F", "length_ang": 2.114, "bond_order": 0.39, "charge": -0.75, "hydrogen_bonds_accepted": 0}, {"atoms": "In2–O7", "group": "OH", "length_ang": 2.083, "bond_order": 0.56, "charge": -1.02, "hydrogen_bonds_accepted": 0}, {"atoms": "In2–O8", "group": "OH₂", "length_ang": 2.314, "bond_order": 0.26, "charge": -0.78, "hydrogen_bonds_accepted": 0}]}], "barrier": {"at_25_C_kJ_per_mol": {"ωB97M-V": 39.6, "PBE0-D3(BJ)": 35.5, "r²SCAN-D4": 41.8, "LC-ωPBE-D3(BJ)": 39.8, "CCSD(T)": 36.1, "ωB97M-V in C-PCM": 37.0}, "range_over_the_methods_kJ_per_mol": 6.3, "that_range_as_percent_of_ωB97M-V's_barrier": 16, "by_ωB97M-V_it_runs": "from intermediate 1 to saddle 2", "its_parts_by_ωB97M-V_kJ_per_mol": {"energy_in_a_vacuum": 42.8, "the_continuum": 5.7, "zero_point_energy": -4.8, "thermal_enthalpy": 1.1, "minus_T_times_entropy": -5.1}, "the_same_rise_by_the_structures'_B3LYP-D4_kJ_per_mol": 37.8}, "rates": [{"celsius": 25, "barrier_by_ωB97M-V_kJ_per_mol": 39.6, "log10_of_the_rate_per_second_with_1_mol_per_L_of_etchant": {"ωB97M-V": 5.8, "PBE0-D3(BJ)": 6.6, "r²SCAN-D4": 5.5, "LC-ωPBE-D3(BJ)": 5.8, "CCSD(T)": 6.5, "ωB97M-V in C-PCM": 6.3}}, {"celsius": 80, "barrier_by_ωB97M-V_kJ_per_mol": 39.2, "log10_of_the_rate_per_second_with_1_mol_per_L_of_etchant": {"ωB97M-V": 7.1, "PBE0-D3(BJ)": 7.7, "r²SCAN-D4": 6.8, "LC-ωPBE-D3(BJ)": 7.1, "CCSD(T)": 7.6, "ωB97M-V in C-PCM": 7.5}}], "net_reaction": {"about": "That bond's reaction with the neutral reagent, between separate molecules in the continuum with no explicit water, each at 1 mol/L but for water, which is pure. Against eight measured equilibria, ωB97M-V's net reactions are 28 kJ/mol (109%) too favourable for the four in which HF replaces a borate's OH, and 6 (47%) off on average for the rest. Against the NBS tables (Wagman et al., J. Phys. Chem. Ref. Data 11, Suppl. 2, 1982), ωB97M-V in SMD hydrates a lone HF 14 kJ/mol (43%) too weakly, and a water 4 kJ/mol (16%) too strongly, which by itself makes the side with HF too high.", "smiles": "F + [NH2][In-]([OH])([OH])[OH] >> N + [OH][In-]([OH])([OH])[F]", "free_energy_at_25_C_kJ_per_mol": {"ωB97M-V": -96.4, "PBE0-D3(BJ)": -94.2, "r²SCAN-D4": -100.1, "LC-ωPBE-D3(BJ)": -100.5, "CCSD(T)": -92.7, "ωB97M-V in C-PCM": -98.5}, "energy_without_thermal_terms_by_ωB97M-V_kJ_per_mol": -98.2}, "starts_in_the_search": 9758, "series": ["[M(OH)₃–NH₂]⁻, in which what changes is the element M", "[In(OH)₃–NH₂]⁻ with each etchant"], "structures_ang": {"the separate cluster": ["N 1.996 -0.045 0.452", "In -0.051 -0.020 -0.004", "O -0.496 0.530 -1.984", "O -1.079 -1.846 0.162", "O -0.981 1.367 1.271", "H 2.135 -0.275 1.440", "H 2.468 -0.786 -0.073", "H -0.075 1.379 -2.183", "H -1.994 -1.724 -0.134", "H -1.923 1.421 1.052"], "the reactants' complex": ["O 1.716 -0.619 -0.414", "In -0.361 -0.835 -0.519", "O -1.598 0.847 -0.528", "O -1.186 -2.742 -0.377", "N -0.380 -1.071 -2.822", "F 0.479 1.365 2.837", "O -0.439 -0.694 1.773", "O 2.608 1.347 1.242", "O -1.058 2.840 1.245", "H 2.098 -0.574 -1.303", "H -1.708 1.176 -1.432", "H -1.384 -2.945 0.549", "H -1.331 -1.203 -3.176", "H 0.166 -1.885 -3.118", "H 0.010 -0.256 -3.303", "H -0.002 -1.450 2.194", "H -0.051 0.144 2.220", "H 1.851 1.406 1.876", "H 2.318 0.643 0.606", "H -1.270 2.147 0.568", "H -0.478 2.358 1.884"], "saddle 1": ["O 2.016 2.209 0.432", "In 0.737 0.589 0.043", "O 1.691 -1.231 0.567", "O -1.215 1.837 -0.388", "N -0.112 0.679 2.135", "F -1.699 -0.594 0.005", "O -1.309 -1.204 -2.555", "O 0.827 0.397 -2.061", "O -0.534 -2.655 1.229", "H 2.463 2.470 -0.387", "H 2.102 -1.613 -0.223", "H -1.259 2.117 -1.317", "H -0.988 0.152 2.163", "H 0.524 0.262 2.820", "H -0.310 1.635 2.441", "H -1.608 -1.105 -1.620", "H -0.486 -0.648 -2.530", "H -1.738 0.988 -0.329", "H 1.658 -0.049 -2.282", "H 0.358 -2.262 1.042", "H -1.117 -1.977 0.814"], "intermediate 1": ["O 0.195 -1.190 1.261", "In -1.187 0.218 0.522", "O -3.135 0.219 1.265", "O -0.694 1.462 -1.104", "N -1.769 -1.395 -1.026", "F -0.454 1.676 1.924", "O 1.927 0.874 -1.405", "O 1.741 -1.854 -0.775", "O 2.129 1.954 1.222", "H 1.185 -1.644 0.038", "H -3.202 0.848 1.998", "H -0.673 2.383 -0.803", "H -2.498 -1.071 -1.666", "H -2.117 -2.247 -0.579", "H 1.187 1.877 1.507", "H 0.956 1.101 -1.367", "H -0.963 -1.664 -1.596", "H 0.737 -0.767 1.944", "H 1.949 -0.095 -1.238", "H 2.135 1.578 0.314", "H 2.551 -2.260 -0.435"], "saddle 2": ["O 0.179 -1.600 0.847", "In -0.693 0.228 1.295", "O -2.404 -0.066 2.404", "O -0.717 1.559 -0.284", "N -2.293 -0.677 -1.313", "F 0.661 1.122 2.600", "O 1.773 1.258 -1.324", "O 1.759 -1.535 -1.290", "O 2.937 1.624 1.203", "H 1.162 -1.598 -0.488", "H -2.914 0.758 2.431", "H -1.300 1.049 -0.887", "H -2.815 -0.363 -2.135", "H -2.972 -1.126 -0.696", "H 2.146 1.457 1.763", "H 0.849 1.417 -0.987", "H -1.659 -1.412 -1.634", "H 0.633 -1.953 1.627", "H 1.819 0.277 -1.405", "H 2.597 1.511 0.286", "H 1.253 -1.932 -2.014"], "the products' complex": ["O 1.460 -1.193 0.264", "In -0.600 -1.587 0.233", "O 2.032 0.975 1.667", "O -1.931 -0.039 0.713", "N 0.453 1.694 -1.751", "F -0.518 -2.339 2.206", "O -1.345 -3.329 -0.633", "O -0.569 -0.741 -1.921", "O -0.466 2.181 1.257", "H 1.834 0.133 1.152", "H 2.204 0.682 2.574", "H -1.461 -0.675 -2.296", "H 1.776 -1.031 -0.638", "H 0.188 2.058 -0.829", "H 1.475 1.673 -1.785", "H -1.497 -3.984 0.064", "H -1.023 1.378 1.068", "H 0.419 1.809 1.469", "H -0.192 0.224 -1.903", "H 0.146 2.374 -2.450", "H -2.385 -0.263 1.539"]}, "run_times": ["search by a learned potential (OrbMol-v2) plus a model of solvation, 5 runs (11 to 21 atoms): 125 to 1,770 s each on 16 vCPUs (AMD EPYC, Intel Xeon).", "convergence of saddles, with the descents to their ends, by B3LYP-D4 in C-PCM water, in PySCF, 3 runs (21 atoms): 269 to 543 s each on 8 vCPUs (AMD EPYC, Intel Xeon).", "relaxation of the lowest candidates by B3LYP-D4 in C-PCM water, in PySCF, 4 runs (21 atoms): 98 to 447 s each on 8 vCPUs (AMD EPYC, Intel Xeon).", "vibrations by B3LYP-D4 in C-PCM water, in PySCF, 7 runs (21 atoms): 376 to 562 s each on 16 vCPUs (AMD EPYC, Intel Xeon).", "def2-TZVPD single points in PySCF, in four functionals in SMD water, and in ωB97M-V also in C-PCM and a vacuum, 13 runs (2 to 21 atoms): 11 to 665 s each on 4 vCPUs (AMD EPYC, Intel Xeon).", "search by a learned potential (OrbMol-v2) plus a model of solvation, 4 runs (2 to 10 atoms): 11 to 304 s each on 4 vCPUs (AMD EPYC, Intel Xeon).", "relaxation of the lowest candidates by B3LYP-D4 in C-PCM water, in PySCF, 9 runs (2 to 11 atoms): 12 to 167 s each on 4 vCPUs (AMD EPYC, Intel Xeon).", "vibrations by B3LYP-D4 in C-PCM water, in PySCF, 6 runs (2 to 11 atoms): 7 to 152 s each on 4 vCPUs (AMD EPYC, Intel Xeon)."]}